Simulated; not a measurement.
{"material": "amorphous La₆₂Hf₃₈ oxide", "nominal_atomic_percent": {"Hf": 14.13, "La": 23.05, "O": 62.83}, "how_its_cells_were_made": "The learned potential PET-MAD-S 1.6 cooled 6 melts of about 100 atoms (starting temperature 4300 to 4500 K) at 94 to 300 K/ps, with its pressure corrected to DFT's, to 45% of their starting temperature, and then to 300 K in a few ps. VASP, in r²SCAN+rVV10 without spin, then relaxed each glass's atoms and volume at 0 K. Springs kept the hot anions from pairing. So fast a quench leaves more disorder than a real glass has, and the composition may really crystallise or unmix.", "cell": "Number 2 of 6. One cell's values scatter about the glass's.", "atoms_in_the_cell": {"Hf": 14, "La": 24, "O": 64}, "structure": {"method": "A learned potential's quench, last relaxed in r²SCAN+rVV10 by our DFT code.", "cubic_cell_side_angstrom": 11.623, "positions_angstrom": {"Hf": [[1.33, 4.55, 3.75], [7.31, 6.8, 1.11], [2.43, 1.93, 5.76], [4.07, 4.9, 5.86], [4.35, 8.33, 11.23], [5.22, 2.24, 8.43], [0.66, 8.41, 3.06], [4.6, 7.59, 7.68], [9.31, 9.13, 3.51], [10.72, 3.98, 9.19], [7.8, 1.07, 4.08], [7.92, 3.58, 10.74], [2.66, 10.59, 1.0], [3.96, 0.86, 3.44]], "La": [[3.8, 7.45, 3.4], [7.84, 6.93, 9.23], [5.45, 10.58, 5.97], [9.52, 4.11, 2.89], [7.41, 3.82, 6.49], [10.26, 9.08, 0.21], [5.59, 3.97, 2.84], [10.42, 1.88, 6.35], [2.18, 3.91, 8.58], [3.27, 11.21, 9.18], [10.53, 6.15, 6.5], [1.28, 7.97, 9.05], [9.59, 9.69, 6.8], [4.75, 5.05, 10.82], [9.2, 1.05, 0.74], [7.41, 10.76, 9.71], [1.82, 2.5, 0.95], [11.6, 0.27, 3.12], [6.32, 10.13, 2.3], [6.95, 7.21, 5.05], [1.18, 5.86, 0.38], [5.31, 1.35, 0.24], [11.3, 0.59, 9.61], [1.46, 10.09, 6.11]], "O": [[3.15, 1.7, 7.68], [8.03, 6.08, 6.91], [11.22, 4.94, 4.64], [9.62, 10.55, 2.08], [8.22, 10.56, 4.6], [3.36, 5.1, 3.93], [4.46, 11.31, 1.78], [6.13, 3.48, 0.42], [0.32, 5.56, 8.36], [0.74, 3.89, 10.55], [0.89, 9.67, 1.57], [11.56, 8.34, 7.07], [10.09, 0.09, 7.72], [4.14, 2.8, 9.96], [9.56, 11.0, 10.7], [5.59, 0.24, 8.3], [9.75, 1.67, 3.64], [0.03, 7.6, 10.8], [3.32, 11.6, 5.3], [8.18, 8.11, 11.48], [4.08, 2.48, 4.73], [2.8, 0.54, 11.3], [8.93, 3.4, 0.88], [7.13, 5.57, 11.13], [5.35, 7.0, 1.02], [2.17, 3.97, 6.12], [2.99, 6.85, 10.63], [7.63, 5.52, 2.6], [9.7, 2.45, 10.06], [2.77, 9.52, 10.74], [2.19, 0.25, 2.54], [4.14, 2.3, 2.05], [10.47, 7.82, 2.37], [1.17, 10.58, 8.59], [7.33, 1.33, 10.73], [5.43, 7.42, 9.58], [9.19, 5.06, 9.84], [1.5, 2.56, 3.81], [3.71, 5.71, 7.89], [6.25, 8.54, 7.01], [7.44, 3.04, 3.9], [7.25, 0.67, 2.03], [5.43, 9.05, 4.19], [0.74, 0.69, 5.62], [4.38, 6.94, 5.75], [7.67, 8.22, 2.7], [3.68, 8.88, 1.48], [3.43, 9.16, 7.64], [9.23, 7.89, 5.16], [9.8, 3.93, 7.25], [5.94, 5.05, 4.99], [11.22, 9.71, 4.33], [6.78, 3.44, 8.96], [8.01, 1.51, 6.05], [5.81, 0.28, 4.13], [5.08, 3.51, 6.97], [0.36, 4.23, 2.02], [3.09, 4.56, 0.69], [5.55, 10.04, 11.03], [2.18, 8.77, 4.33], [11.59, 1.03, 0.84], [1.51, 6.62, 2.73], [8.65, 9.02, 8.69], [0.27, 2.45, 8.21]]}}, "density": {"method": "The volume that VASP's r²SCAN+rVV10 gave after the learned potential's quench.", "known_error": "It was 4% from the measured density (root mean square) in 45 oxide glasses and dense films.", "g_per_cm3": 7.25}, "thermal_conductivity": {"method": "Calculated by the harmonic theory of Allen and Feldman, in r²SCAN+rVV10 without spin, by our plane-wave PAW DFT code. That relaxed the cell's atoms again at its volume, to 0.003 eV/Å, and found its force constants by perturbation theory, at 500 eV and Γ. They were interpolated to 4×4×4 wavevectors, with the long-ranged forces of the Born charges. A mode's diffusivity sums its couplings to the others by the heat flux, and we gave that sum's delta function a Gaussian's standard deviation of 0.86 meV, which is four spacings of the lower half of the modes. The modes have Bose–Einstein statistics, and the structure is frozen at every temperature. Anharmonicity, the long free paths of sound waves, any electrons' heat and a film's interfaces are left out.", "known_error": "It usually reads low, and it failed its check on films. For about 55 bulk oxide glasses at room temperature, it gave a median 0.8 of the measured value, and 0.65 to 1.1 for eight in ten. About a quarter of those were measured as diffusivities, which we multiplied by our own heat capacities. For 19 oxide and nitride films the median was 0.8 too, but that range was 0.5 to 1.6, and it predicted the changes between one laboratory's films no better than assuming none. In–Zn and In–Ga–Zn oxides read 0.45 to 0.75, and no oxide of Hf or Zr could be checked. Other temperatures are nearly unchecked, and the cold values can be much lower still, as Si₃N₄'s was at 100 K.", "cautions": ["Some of these results are doubtful; see the notes after them."], "at_300_k_w_per_m_k": 0.757, "along_x_y_and_z_at_300_k_w_per_m_k": [0.747, 0.789, 0.735], "by_temperature_w_per_m_k": {"100 K": 0.425, "150 K": 0.561, "200 K": 0.653, "250 K": 0.715, "300 K": 0.757, "400 K": 0.806, "500 K": 0.832, "600 K": 0.847}, "notes_on_the_results": {"cautions": ["In this cell, some interpolated modes away from Γ are imaginary, and are left out."]}}, "dielectric_response": {"method": "Perturbation theory in r²SCAN+rVV10 by our DFT code, on a shifted 2×2×2 mesh, with the ions' part from the harmonic modes at Γ. One soft mode can dominate that part in a cell.", "known_error": "These weren't themselves checked against measurements. In 356 oxide cells both constants were a median 2% above those of a method in VASP, whose static constant erred by about 25% against measured oxides. That one was 1.6 to 1.8 times too high for five of nine films with much La or Zr, and only 0.4 to 0.6 of the four highest measured constants, those of Nb₂O₅, SrTa₂O₆, LaLuO₃ and a bismuth borate.", "electronic_dielectric_constant": 4.26, "static_dielectric_constant": 24.9, "mean_born_charges_e": {"Hf": 4.71, "La": 4.14, "O": -2.58}}, "notes_on_the_results": {"remarks": ["1 of the 6 melts showed Bragg peaks at first, and ended amorphous only when cooled again, faster."]}, "run_times": ["r²SCAN+rVV10 relaxation, perturbation theory with a field and Allen–Feldman sums in our DFT code (102 atoms): 915 s on 16 vCPUs (AMD EPYC)."]}